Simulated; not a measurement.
{"formula": "La3Zn2Al4", "space_group": "C2/m", "property": "Bader charges", "method": {"name": "r²SCAN, with Bader's analysis of the density", "program": "our DFT code", "known_error": "In our tests on over 100 crystals, our DFT code's and VASP's mean charges of an element differed by 0.01 e in the median, and by about 0.3 e at most, in perchlorates, where our DFT code's match a calculation with all the electrons."}, "notes": ["Sites are numbered by element in the order of the structure's list, and are given only where an element's atoms differ by 0.05 e or more.", "A Bader charge is not an oxidation state: in a salt it's usually smaller, and in an alloy it also counts how the atoms share the space.", "Our own script averages the atoms' charges, and gives any maximum of the density on a bond between two like atoms of a non-metal or metalloid to those atoms.", "Electrons between the atoms, as in an electride, count as an atom's unless the density has a maximum there."], "caution": "The crystal's structure or ground state is in some doubt; see the notes after the results.", "values": {"mean_charges_e": {"La": 1.32, "Zn": -1.08, "Al": -0.45}, "charges_of_unlike_sites_e": {"Al1": -0.29, "Al2": -0.61}, "mean_basin_volumes_Å3": {"La": 24.6, "Zn": 24.7, "Al": 24.0}}, "structure": {"cell": {"a": 11.229, "b": 4.594, "c": 8.876, "beta": 106.79}, "sites": [["La", "2a", 0, 0, 0], ["La", "4i", 0.3496, 0, 0.3251], ["Zn", "4i", 0.3552, 0, 0.69], ["Al", "4i", 0.0805, 0, 0.4076], ["Al", "4i", 0.275, 0, 0.9373]], "relaxed_in": "r²SCAN", "starting_structure": "a calculated one from the Alexandria database"}, "ground_state": {"method": "r²SCAN", "program": "our DFT code", "energy_above_hull_meV_per_atom": 38, "magnetic_order": "ferromagnetic", "kind_of_order_is_decided_in_this_method": false}, "notes_on_the_results": {"notes": ["The remaining notes are on the crystal's structure and ground state.", "DFT often gives a metal weak moments that the real one lacks, so this one's may not be real."]}, "run_times": {"this_property": ["Our DFT code, r²SCAN single point with Bader charges (9 atoms, 480 k-points, spin-polarised): 46 s on 16 vCPUs (AMD EPYC)."]}}